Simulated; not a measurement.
{"series": "direct exchange between the top two layers, as the dopant changes (crystal: Si; face: (001)-2×1; cover: Cl; strain: strained by −3.0% in its plane)", "what_changes": "the dopant", "about": "These values are gathered from the members' own records, and the series may have further members that aren't given here. A pair of members is compared in the methods that have both. The methods disagree on it if two put it in opposite orders, each by more than any stated margin, and it's otherwise too close to tell if one is within that margin. Signs are counted likewise. A percentage is null where the mean size is within the margin. Agreement between methods doesn't show that they're right.", "quantities": [{"quantity": "the barrier from the lowest earlier minimum on the surface to the saddle, in eV", "methods_and_checks": ["Plane-wave PAW DFT on slabs in the DFT code, with no zero-point terms. A learned potential proposed the structures, r²SCAN+rVV10 converged them, and any other method is a single point on those. This sort of step hasn't been checked against measurements. Where 17 of our saddles' energies from the gas were set against experiments, mostly for small molecules on silicon and metals, r²SCAN+rVV10 was off by 0.38 eV on average (70% of their mean size), and too low in 16. On the same structures the error was 0.30 eV (55%) in rev-vdW-DF2, 0.28 eV (51%) in RPBE. RPBE has no dispersion term, so can put a state that dispersion binds, as it does a large adsorbed molecule, far too high. The methods' agreement is therefore also counted without it."], "members": [{"member": "C", "r²SCAN+rVV10": 3.7, "HSE06-D3(BJ)": 3.85, "rev-vdW-DF2": 3.45, "RPBE": 3.57}, {"member": "Ge", "note": "Its own record lists a doubt.", "r²SCAN+rVV10": 3.24, "HSE06-D3(BJ)": 3.46, "rev-vdW-DF2": 2.75, "RPBE": 2.72}, {"member": "Sn", "r²SCAN+rVV10": 2.43, "HSE06-D3(BJ)": 2.71, "rev-vdW-DF2": 2.14, "RPBE": 2.22}], "agreement": {"margin": 0.03, "all methods but RPBE": {"on_each_member's_sign": {"agree": 3, "disagree": 0}, "on_each_pair's_order": {"agree": 3, "disagree": 0}}, "all methods": {"on_each_member's_sign": {"agree": 3, "disagree": 0}, "on_each_pair's_order": {"agree": 3, "disagree": 0}}, "HSE06-D3(BJ) against r²SCAN+rVV10": {"on_each_member's_sign": {"agree": 3, "disagree": 0}, "on_each_pair's_order": {"agree": 3, "disagree": 0}, "mean_difference": 0.217, "mean_absolute_difference_as_percent_of_the_mean_size": 6.9, "mean_absolute_difference_in_changes_between_members_as_percent_of_their_mean_size": 10.2}, "rev-vdW-DF2 against r²SCAN+rVV10": {"on_each_member's_sign": {"agree": 3, "disagree": 0}, "on_each_pair's_order": {"agree": 3, "disagree": 0}, "mean_difference": -0.343, "mean_absolute_difference_as_percent_of_the_mean_size": 11.0, "mean_absolute_difference_in_changes_between_members_as_percent_of_their_mean_size": 18.9}, "RPBE against r²SCAN+rVV10": {"on_each_member's_sign": {"agree": 3, "disagree": 0}, "on_each_pair's_order": {"agree": 3, "disagree": 0}, "mean_difference": -0.287, "mean_absolute_difference_as_percent_of_the_mean_size": 9.2, "mean_absolute_difference_in_changes_between_members_as_percent_of_their_mean_size": 30.7}}}, {"quantity": "the largest rise on the whole way from the reactants to the products, any desorption included, in eV", "methods_and_checks": ["Plane-wave PAW DFT on slabs in the DFT code, with no zero-point terms. A learned potential proposed the structures, r²SCAN+rVV10 converged them, and any other method is a single point on those. This sort of step hasn't been checked against measurements. Where 17 of our saddles' energies from the gas were set against experiments, mostly for small molecules on silicon and metals, r²SCAN+rVV10 was off by 0.38 eV on average (70% of their mean size), and too low in 16. On the same structures the error was 0.30 eV (55%) in rev-vdW-DF2, 0.28 eV (51%) in RPBE. RPBE has no dispersion term, so can put a state that dispersion binds, as it does a large adsorbed molecule, far too high. The methods' agreement is therefore also counted without it."], "members": [{"member": "C", "r²SCAN+rVV10": 3.7, "HSE06-D3(BJ)": 3.85, "rev-vdW-DF2": 3.45, "RPBE": 3.57}, {"member": "Ge", "note": "Its own record lists a doubt.", "r²SCAN+rVV10": 3.24, "HSE06-D3(BJ)": 3.46, "rev-vdW-DF2": 2.75, "RPBE": 2.72}, {"member": "Sn", "r²SCAN+rVV10": 2.43, "HSE06-D3(BJ)": 2.71, "rev-vdW-DF2": 2.14, "RPBE": 2.22}], "agreement": {"margin": 0.03, "all methods but RPBE": {"on_each_member's_sign": {"agree": 3, "disagree": 0}, "on_each_pair's_order": {"agree": 3, "disagree": 0}}, "all methods": {"on_each_member's_sign": {"agree": 3, "disagree": 0}, "on_each_pair's_order": {"agree": 3, "disagree": 0}}, "HSE06-D3(BJ) against r²SCAN+rVV10": {"on_each_member's_sign": {"agree": 3, "disagree": 0}, "on_each_pair's_order": {"agree": 3, "disagree": 0}, "mean_difference": 0.217, "mean_absolute_difference_as_percent_of_the_mean_size": 6.9, "mean_absolute_difference_in_changes_between_members_as_percent_of_their_mean_size": 10.2}, "rev-vdW-DF2 against r²SCAN+rVV10": {"on_each_member's_sign": {"agree": 3, "disagree": 0}, "on_each_pair's_order": {"agree": 3, "disagree": 0}, "mean_difference": -0.343, "mean_absolute_difference_as_percent_of_the_mean_size": 11.0, "mean_absolute_difference_in_changes_between_members_as_percent_of_their_mean_size": 18.9}, "RPBE against r²SCAN+rVV10": {"on_each_member's_sign": {"agree": 3, "disagree": 0}, "on_each_pair's_order": {"agree": 3, "disagree": 0}, "mean_difference": -0.287, "mean_absolute_difference_as_percent_of_the_mean_size": 9.2, "mean_absolute_difference_in_changes_between_members_as_percent_of_their_mean_size": 30.7}}}, {"quantity": "the reaction energy, in eV", "methods_and_checks": ["Plane-wave PAW DFT on slabs in the DFT code, with no zero-point terms. A learned potential proposed the structures, r²SCAN+rVV10 converged them, and any other method is a single point on those. This sort of step hasn't been checked against measurements. Where 17 of our saddles' energies from the gas were set against experiments, mostly for small molecules on silicon and metals, r²SCAN+rVV10 was off by 0.38 eV on average (70% of their mean size), and too low in 16. On the same structures the error was 0.30 eV (55%) in rev-vdW-DF2, 0.28 eV (51%) in RPBE. RPBE has no dispersion term, so can put a state that dispersion binds, as it does a large adsorbed molecule, far too high. The methods' agreement is therefore also counted without it."], "members": [{"member": "C", "r²SCAN+rVV10": 1.53, "HSE06-D3(BJ)": 1.49, "rev-vdW-DF2": 1.41, "RPBE": 1.38}, {"member": "Ge", "note": "Its own record lists a doubt.", "r²SCAN+rVV10": 0.35, "HSE06-D3(BJ)": 0.33, "rev-vdW-DF2": 0.31, "RPBE": 0.28}, {"member": "Sn", "r²SCAN+rVV10": -0.1, "HSE06-D3(BJ)": -0.07, "rev-vdW-DF2": -0.11, "RPBE": -0.17}], "agreement": {"margin": 0.03, "all methods but RPBE": {"on_each_member's_sign": {"agree": 3, "disagree": 0}, "on_each_pair's_order": {"agree": 3, "disagree": 0}}, "all methods": {"on_each_member's_sign": {"agree": 3, "disagree": 0}, "on_each_pair's_order": {"agree": 3, "disagree": 0}}, "HSE06-D3(BJ) against r²SCAN+rVV10": {"on_each_member's_sign": {"agree": 3, "disagree": 0}, "on_each_pair's_order": {"agree": 3, "disagree": 0}, "mean_difference": -0.01, "mean_absolute_difference_as_percent_of_the_mean_size": 4.5, "mean_absolute_difference_in_changes_between_members_as_percent_of_their_mean_size": 4.3}, "rev-vdW-DF2 against r²SCAN+rVV10": {"on_each_member's_sign": {"agree": 3, "disagree": 0}, "on_each_pair's_order": {"agree": 3, "disagree": 0}, "mean_difference": -0.0567, "mean_absolute_difference_as_percent_of_the_mean_size": 8.6, "mean_absolute_difference_in_changes_between_members_as_percent_of_their_mean_size": 6.7}, "RPBE against r²SCAN+rVV10": {"on_each_member's_sign": {"agree": 3, "disagree": 0}, "on_each_pair's_order": {"agree": 3, "disagree": 0}, "mean_difference": -0.0967, "mean_absolute_difference_as_percent_of_the_mean_size": 14.6, "mean_absolute_difference_in_changes_between_members_as_percent_of_their_mean_size": 4.9}}}]}